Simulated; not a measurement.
{"formula": "Mn2MoAl", "space_group": "P4/mmm", "property": "plasma frequency and Fermi velocity", "method": {"name": "r²SCAN", "program": "The DFT code and BoltzTraP2 26.3.1", "known_error": "In our tests on 28 metals, its plasma frequencies missed the measured ones by 13% in the median and were mostly too high, most of all in the magnets Fe and FeSn, at 1.7 and 2.6 times the measured."}, "notes": ["BoltzTraP2 interpolated the bands from 312 irreducible k-points. The sums over the Fermi surface are at 300 K, without spin–orbit coupling. The plasma frequency is Drude's, unscreened. All electrons are taken to have one mean free path λ, which isn't calculated. Correlations that make electrons heavier are left out.", "These are the figures of the magnetic order that is given, and can change much with that order.", "The remaining notes are on the crystal's structure and ground state.", "r²SCAN can give a metal moments that are too large, or that the real one lacks, and can choose the wrong order.", "r²SCAN's large moments on Mn made several metals' volumes over 5% too large in our tests."], "values": {"plasma_frequency_eV": 3.81, "rms_fermi_velocity_1e5_m_per_s": 3.73, "resistivity_times_mean_free_path_1e-16_ohm_m2": 14.1, "lowest_plasma_frequency_eV": 3.69, "highest_plasma_frequency_eV": 4.04, "resistivity_times_mean_free_path_along_best_axis_1e-16_ohm_m2": 13.8, "resistivity_times_mean_free_path_along_worst_axis_1e-16_ohm_m2": 14.5, "spin_polarisation_of_current_percent": 31}, "structure": {"cell": {"a": 3.136, "c": 5.928}, "sites": [["Mn", "2g", 0, 0, 0.2437], ["Mo", "1c", 0.5, 0.5, 0], ["Al", "1d", 0.5, 0.5, 0.5]], "relaxed_in": "r²SCAN", "starting_structure": "a calculated one from the Open Quantum Materials Database"}, "ground_state": {"method": "r²SCAN", "program": "dft", "energy_above_hull_meV_per_atom": 125, "magnetic_order": "ferrimagnetic"}, "notes_on_the_results": {"notes": ["The plasma frequency is 3.69 eV in the ab plane and 4.04 along c, with a root mean square of 3.81.", "The resistivity times λ is 13.8 × 10⁻¹⁶ Ω m² in the ab plane and 14.5 along c, with a harmonic mean of 14.1.", "The mean plasma frequency is 3.09 eV for the majority spin and 2.23 eV for the minority spin, which add in squares. In these sums the two spins have 0.41 and 0.17 states per eV and atom, with root-mean-square velocities of 3.59 and 4.07 × 10⁵ m/s. With one relaxation time, the current's spin polarisation is 31%, in favour of the majority spin.", "The remaining notes are on the crystal's structure and ground state.", "Another structure of this formula, one built by analogy with a form of Mn₂WAl, in space group Fm-3m, lies 52 meV per atom below the crystal."]}, "run_times": {"this_property": ["r²SCAN single point with band energies, 3 runs (4 atoms, 3,584 k-points, spin-polarised): from 6 s (bands at 126 k-points) to 30 s (bands at 312 k-points) on 16 vCPUs, summing to 47 s.", "BoltzTraP2, band interpolation and Boltzmann transport, 2 runs (4 atoms, 7 bands): 8 s (126 irreducible k-points) and 8 s (312 irreducible k-points) on 4 vCPUs (AMD EPYC).", "Together these used 14 vCPU-minutes."]}}